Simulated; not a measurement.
{"property": "XPS core-level shifts at a defect", "host": "zinc-blende ZnS", "formula": "ZnS", "space_group": "F-43m", "defect": "Al on a site of Zn next to Na on a site of Zn", "symbol": "Al_Zn–Na_Zn(0)", "charge": 0, "series": ["Core-level shifts of Al in zinc-blende ZnS", "Core-level shifts of Na in zinc-blende ZnS", "Core-level shifts of the host's atoms around a guest on a site of Zn next to Na on a site of Zn in zinc-blende ZnS"], "method": "Every value is calculated by DFT, and not measured, in the plane-wave PAW program VASP 6.6.1. The cell has 216 sites, on a lattice from r²SCAN in our DFT code, with one mean-value k-point, a cutoff of 320 eV, a finer grid for the density than usual and the PAW files Al_GW, Na_pv, S_GW and Zn. The start is the lowest state of this charge in an earlier search of many sites, shapes and spins, in r²SCAN and HSE06. Its relaxation is in the meta-GGA r²SCAN, as a closed shell. That state's bonds, charges and core levels are used to choose at most three atoms, within 5.5 Å of the defect. On that structure, r²SCAN, the screened hybrid HSE06 and the GGA PBEsol give each one's binding energy as the difference of two total energies (ΔSCF), without and with a whole core hole. Its electron leaves the cell, the valence electrons relax, and the atoms and the other core electrons are held. The hole has no spin, and there is no spin–orbit coupling. Such an energy holds a constant of the PAW file, so only its shift is given, from a reference in the same supercell. Our own code aligns each cell with the perfect one by its far atoms' core levels, and takes out the potential of a charged defect's images, as Kumagai and Oba's point charges (Phys. Rev. B 89, 195205) in the crystal's calculated static permittivity. Bader charges are from critic2, with the smooth valence density summed in the whole density's basins, so they can differ from all-electron ones. The warm-ups start from neutral atoms' density, which in a charged cell draws a harmless warning from VASP's mixer (BRMIX).", "definitions": "A positive shift is to a higher binding energy. It's that between two peaks of one sample, with one Fermi level, in the limit of few defects. A defect that moves the Fermi level also moves all the peaks together, which isn't counted. A charged defect's own potential is counted, with no screening by free carriers or by a nearby defect of the other sign. The initial-state part is from the Kohn–Sham core level in the ground state, and the screening part is the rest, which is negative where the electrons screen the hole better than at the reference. The final state is the one that an SCF with a closed shell reached, and there are no satellites, widths or intensities. Few atoms lie beside a dilute defect, so a shift doesn't show that its peak could be seen. A small v is a vacancy.", "lab_check": "This method missed its lab check, whose mark was a mean miss of 25%. On 36 shifts of a host's atom with one or two known bonds changed, r²SCAN's mean miss was 0.63 eV, or 56% of the measured shifts' mean size (59% in HSE06 and 52% in PBEsol). Of the 34 that were measured at 0.3 eV or more, it gave 33 the right sign and 1 almost no shift, but it gave the smaller shift of Si–H in silicon the wrong sign. All are lines of O, C, Si, Ge or As, so no metal's line was checked, and none was measured at a lone defect in a bulk crystal. They are of the same bond at a surface, at an interface or in a film, where its strain, screening and charge differ. Our shift was too large in 13 of the 14 where our defect was charged (mostly O–H), and too small in 15 of the 22 where it was neutral. On 6 shifts between two forms of a guest, mostly in heavily doped or implanted samples, r²SCAN's mean miss was 2.55 eV (89%), with every sign right. Most of that miss is from two shifts in SiO₂ between forms of opposite charge, which it made about 2.5 times too large.", "known_error": "In our tests in r²SCAN, a cell about twice as large moved 35 shifts at 16 charged defects by a mean 0.02 eV (1.5% of their mean size) and at most 0.08, and 12 shifts at 6 neutral ones by a mean 0.04 eV (6%) and at most 0.15, at a deep defect in silicon. A cutoff of 600 eV with harder PAW files for the light elements moved 20 shifts by a mean 0.01 eV (0.7%). Like atoms' core levels in the perfect cells differ by up to 0.04 eV, and mostly by under 0.01, so a shift of under 0.1 eV means little. Searching 61 defects again, with three times the random moves, found a lower state at 7 of their 183 stable charges (4%).", "notes": ["In our tests on a few gas molecules, the frozen core of this PAW file for Al put two Al 2p shifts a mean 0.15 eV (12%) off all-electron ΔSCF's in PySCF.", "In our tests on a few gas molecules, the frozen core of this PAW file for S made S 2p shifts about 6% larger than all-electron ΔSCF's in PySCF."], "lines": [{"line": "Al 2p", "atom": "Al1", "which": "the defect's own Al", "neighbours_in_r²SCAN": "4 S at 2.22 to 2.29 Å", "Bader_charge_in_r²SCAN_e": 2.28, "against": "the line of Al_Zn(+1) in the same crystal", "shift_eV": {"r²SCAN": -0.46, "HSE06": -0.47, "PBEsol": -0.44}, "agreement_between_methods": "The three methods agree on the sign. They span 0.03 eV, or 7% of their mean size.", "parts_in_r²SCAN_eV": {"initial_state": -0.48, "screening": 0.02}, "alignment_and_images_included_in_r²SCAN_eV": -0.29, "reference_sites_in_r²SCAN": [{"neighbours": "4 S at 2.27 Å", "Bader_charge_e": 2.28}]}, {"line": "Na 1s", "atom": "Na2", "which": "the defect's own Na", "neighbours_in_r²SCAN": "4 S at 2.54 to 2.58 Å", "Bader_charge_in_r²SCAN_e": 0.82, "against": "the line of Na_Zn(-1) in the same crystal", "shift_eV": {"r²SCAN": 0.47, "HSE06": 0.48, "PBEsol": 0.45}, "agreement_between_methods": "The three methods agree on the sign. They span 0.03 eV, or 6% of their mean size.", "parts_in_r²SCAN_eV": {"initial_state": 0.46, "screening": 0.01}, "alignment_and_images_included_in_r²SCAN_eV": 0.3, "reference_sites_in_r²SCAN": [{"neighbours": "4 S at 2.55 to 2.56 Å", "Bader_charge_e": 0.82}]}, {"line": "S 2p", "atom": "S3", "which": "the S whose bonds the defect changes most, or one of several such, which is on or near a site of its own, 2.2 Å from the nearest part of the defect", "neighbours_in_r²SCAN": "1 Al at 2.22 Å, 2 Zn at 2.34 Å and 1 Na at 2.58 Å", "Bader_charge_in_r²SCAN_e": -1.26, "against": "the line of S in the perfect crystal", "shift_eV": {"r²SCAN": -0.07, "HSE06": -0.05, "PBEsol": -0.11}, "agreement_between_methods": "The three methods don't settle the sign, as at least one is within 0.1 eV of zero. They span 0.06 eV.", "parts_in_r²SCAN_eV": {"initial_state": -0.29, "screening": 0.22}, "alignment_and_images_included_in_r²SCAN_eV": 0.02, "reference_sites_in_r²SCAN": [{"neighbours": "4 Zn at 2.33 Å", "Bader_charge_e": -0.94}]}], "structure_in_r²SCAN": {"shape": "One Al lies on a 4-fold site of Zn, with 4 S at 2.22 to 2.29 Å. One Na lies on a 4-fold site of Zn, with 4 S at 2.54 to 2.58 Å. Those two atoms are 3.88 Å apart.", "largest_force_eV_per_Å": 0.02, "triplet_above_the_closed_shell_at_this_structure_and_k_point_eV": 3.15, "nearest_and_most_shifted_atoms": {"columns": "atom, x, y and z (Å from the defect's middle), Bader charge (e), and initial-state shift (eV; Al 2p, Na 1s, S 2p and Zn 2p) from its own site in the perfect crystal, or for one of the defect's own atoms from its reference", "rows": ["Al1 -1.371 0.001 1.371 +2.28 -0.48", "Na2 1.371 -0.001 -1.371 +0.82 +0.46", "S3 -0.159 -1.409 0.159 -1.26 -0.29", "S4 -2.700 -1.285 2.700 -1.17 +0.38", "S5 -0.032 1.341 2.649 -1.17 +0.37", "S6 -2.648 1.341 0.032 -1.17 +0.37", "S7 2.844 -1.451 -2.844 -1.02 -0.86", "S8 2.831 1.486 0.100 -1.02 -0.78", "S9 -0.100 1.486 -2.830 -1.02 -0.78", "Zn10 -1.307 -2.686 4.050 +0.94 +0.19", "Zn11 -4.050 -2.685 1.307 +0.94 +0.19", "Zn12 -4.071 0.071 4.071 +0.94 +0.19", "Zn13 4.089 -2.684 -1.394 +0.94 -0.19", "Zn14 1.394 -2.684 -4.089 +0.94 -0.19", "Zn15 -1.364 2.738 4.044 +0.94 +0.19", "Zn16 -4.044 2.738 1.364 +0.94 +0.19", "Zn17 4.083 0.007 -4.083 +0.94 -0.22"]}, "references": {"Al_Zn(+1)": "One Al lies on a 4-fold site of Zn, with 4 S at 2.27 Å.", "Na_Zn(-1)": "One Na lies on a 4-fold site of Zn, with 4 S at 2.55 to 2.56 Å."}, "primitive_cell_Å": ["2.6951 -2.6951 0.0000", "-2.6951 0.0000 -2.6951", "2.6951 2.6951 0.0000"], "supercell_matrix": [[-3, 0, 3], [-3, 0, -3], [-3, -6, -3]], "nearest_image_Å": 16.2}, "run_times": ["r²SCAN relaxation in VASP, with core levels and a triplet's single point, 3 runs (216 atoms): 1,326 to 2,415 s each on 16 vCPUs (AMD EPYC).", "r²SCAN relaxation of the perfect cell in VASP, with core levels (216 atoms): 794 s on 16 vCPUs (Intel Xeon).", "r²SCAN single point in VASP, and its Bader charges in critic2, 4 runs (216 atoms): 1,096 to 1,470 s each on 16 vCPUs (AMD EPYC, Intel Xeon).", "r²SCAN single points without a core hole and with each, in VASP, from a semilocal warm-up, 4 runs (216 atoms): 1,394 to 2,840 s each on 16 vCPUs (AMD EPYC, Intel Xeon).", "HSE06 single point without a core hole, in VASP, from a semilocal warm-up, 4 runs (216 atoms): 3,284 to 5,468 s each on 16 vCPUs (AMD EPYC, Intel Xeon).", "HSE06 single point with a core hole, in VASP, from a semilocal warm-up, 6 runs (216 atoms): 3,195 to 4,476 s each on 16 vCPUs (AMD EPYC, Intel Xeon).", "PBEsol single points without a core hole and with each, in VASP, from a semilocal warm-up, 4 runs (216 atoms): 729 to 1,529 s each on 16 vCPUs (AMD EPYC, Intel Xeon).", "PBEsol single point without a core hole, in VASP, from a semilocal warm-up (216 atoms): 475 s on 16 vCPUs (AMD EPYC)."]}